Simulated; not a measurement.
{"formula": "Mn2CuAl3", "space_group": "Cmmm", "property": "altermagnetism and spin splitting", "method": {"name": "r²SCAN", "program": "dft", "known_error": "Its classing of a given order agreed with a second analysis for all 137 antiferromagnets in our tests, so it is as sure as the calculated order and structure."}, "notes": ["These values belong to the calculated collinear order, which may well not be the real one, and another order would have others.", "The remaining notes are on the crystal's structure and ground state.", "r²SCAN can give a metal moments that are too large, or that the real one lacks, and can choose the wrong order.", "r²SCAN's large moments on Mn made several metals' volumes over 5% too large in our tests."], "caution": "The crystal's structure or ground state is in some doubt; see the notes after the results.", "values": {"is_altermagnet": false, "largest_spin_moment_within_a_sphere_μB": 3.09}, "structure": {"cell": {"a": 3.873, "b": 11.742, "c": 3.561}, "sites": [["Mn", "4i", 0, 0.3339, 0], ["Cu", "2a", 0, 0, 0], ["Al", "2c", 0.5, 0, 0.5], ["Al", "4j", 0, 0.1667, 0.5]], "relaxed_in": "r²SCAN", "starting_structure": "a calculated one from the Alexandria database"}, "ground_state": {"method": "r²SCAN", "program": "dft", "energy_above_hull_meV_per_atom": 9, "magnetic_order": "antiferromagnetic", "kind_of_order_is_decided_in_this_method": false}, "notes_on_the_results": {"notes": ["In the calculated order, spins are parallel out to 2.76 Å, and opposed in half of the Mn–Mn pairs at 3.56 Å and in none at 3.87 Å. The real crystal's pattern can be another.", "It isn't an altermagnet, since a translation takes one spin's atoms to the other's, which makes the two spins' bands the same at every k-point. None of the orders that were searched is one.", "The remaining notes are on the crystal's structure and ground state.", "The crystal's relaxation moved far from the starting structure.", "Another structure of this formula, one built by analogy with a form of Co₂CuAl₃, in space group P4/mmm, lies 6 meV per atom below the crystal.", "The magnetic order is undecided, since the lowest states are too close to rank with confidence.", "In its magnetic order, a distortion shifts atoms by up to 0.01 Å, which is averaged out in the structure that is given."]}}